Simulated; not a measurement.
{"series": "Splitting the dimer of Zn(vinyl)Z, in the gas", "what_changes": "the ligand Z", "about": "These values are gathered from the members' own records, and the series may have further members that aren't given here. A pair of members is compared in the methods that have both. The methods disagree on it if two put it in opposite orders, each by more than any stated margin, and it's otherwise too close to tell if one is within that margin. Signs are counted likewise. A percentage is null where the mean size is within the margin. Agreement between methods doesn't show that they're right.", "quantities": [{"quantity": "the reaction's enthalpy at 298 K, in kJ/mol", "methods_and_checks": ["Single points, in Gaussian bases, on PBE0-D3(BJ) structures, with shared vibrational and spin–orbit terms. CCSD(T) is in a triple-zeta basis, with MP2's correction to quadruple zeta. A member may never have been made. The check that follows covers only the members that are marked as within it. On 20 measured enthalpies of splitting dimers (halides of Li, Na, K, Al, Ga, In, Sn and Fe, and Al2Me6), ωB97M-V is off by a mean of 5 kJ/mol (3.1%), and passes the marks that were set beforehand."], "members": [{"member": "ZnH(vinyl) (Z = H)", "note": "The dimer is bridged by 1 H and 1 vinyl.", "ωB97M-V": 35.7, "PBE0-D3(BJ)": 40.7, "r²SCAN-D4": 46.0, "ωB97M(2)": 39.9, "CCSD(T)": 46.3}, {"member": "ZnMe(vinyl) (Z = Me)", "note": "The lowest dimer found is a loose pair, with no bonded bridge.", "ωB97M-V": 30.7, "PBE0-D3(BJ)": 32.3, "r²SCAN-D4": 34.3, "ωB97M(2)": 32.0, "CCSD(T)": 37.4}, {"member": "Zn(vinyl)2 (Z = vinyl, vinyl)", "note": "The lowest dimer found is a loose pair, with no bonded bridge.", "ωB97M-V": 43.8, "PBE0-D3(BJ)": 45.2, "r²SCAN-D4": 47.9, "ωB97M(2)": 45.5, "CCSD(T)": 51.1}, {"member": "Zn(vinyl)Cl (Z = Cl)", "note": "The dimer is bridged by 2 Cl.", "ωB97M-V": 74.3, "PBE0-D3(BJ)": 75.1, "r²SCAN-D4": 77.4, "ωB97M(2)": 72.9, "CCSD(T)": 76.4}], "agreement": {"margin": 4.0, "all methods": {"on_each_member's_sign": {"agree": 4, "disagree": 0}, "on_each_pair's_order": {"agree": 5, "disagree": 0, "too_close_to_tell": 1}}, "PBE0-D3(BJ) against ωB97M-V": {"on_each_member's_sign": {"agree": 4, "disagree": 0}, "on_each_pair's_order": {"agree": 6, "disagree": 0}, "mean_difference": 2.2, "mean_absolute_difference_as_percent_of_the_mean_size": 4.8, "mean_absolute_difference_in_changes_between_members_as_percent_of_their_mean_size": 9.2}, "r²SCAN-D4 against ωB97M-V": {"on_each_member's_sign": {"agree": 4, "disagree": 0}, "on_each_pair's_order": {"agree": 5, "disagree": 0, "too_close_to_tell": 1}, "mean_difference": 5.28, "mean_absolute_difference_as_percent_of_the_mean_size": 11.4, "mean_absolute_difference_in_changes_between_members_as_percent_of_their_mean_size": 15.9}, "ωB97M(2) against ωB97M-V": {"on_each_member's_sign": {"agree": 4, "disagree": 0}, "on_each_pair's_order": {"agree": 6, "disagree": 0}, "mean_difference": 1.45, "mean_absolute_difference_as_percent_of_the_mean_size": 4.7, "mean_absolute_difference_in_changes_between_members_as_percent_of_their_mean_size": 12.4}, "CCSD(T) against ωB97M-V": {"on_each_member's_sign": {"agree": 4, "disagree": 0}, "on_each_pair's_order": {"agree": 6, "disagree": 0}, "mean_difference": 6.68, "mean_absolute_difference_as_percent_of_the_mean_size": 14.5, "mean_absolute_difference_in_changes_between_members_as_percent_of_their_mean_size": 18.8}}}]}